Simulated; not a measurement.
{"formula": "KCdSb", "space_group": "P4/nmm", "property": "point defect", "of": {"defect": "Mn on Cd's site"}, "method": {"name": "HSE06 supercell at one k-point, with the atoms held where r²SCAN+rVV10 left them after a search in PBEsol, and corrected for its size", "program": "VASP 6.6.1, with our DFT code for the band gap and the permittivities, and pydefect 0.10.1 for the correction", "known_error": "Twelve levels of V to Ni in five semiconductors, none an oxide or halide, lay 0.2 eV too near the valence band on average and up to 0.75; those tests had no host whose gap r²SCAN closes."}, "notes": ["VASP then ran HSE06 on two of the defect's structures and on the perfect cell, with the atoms held. Those are the states that were stable in r²SCAN or might become so, with any other spin that lay lowest in PBEsol but that neither of the two could hold, and the hybrid hasn't tested any other charge. The valence-band top is the perfect cell's highest level, moved by r²SCAN's step from its k-point to the true top, and the gap of 0.4 eV is HSE06's by our DFT code. Spin–orbit coupling is left out, and may narrow that gap by up to a few tenths of an eV.", "Where Mn has a partly filled d or f shell, its levels are less sure, since its structures and spins come from semilocal functionals, and a hybrid too can misplace such a shell.", "Only the nearest neighbours are listed, so longer bonds may be left out.", "The remaining notes are on the crystal's structure and ground state.", "A real form can lie above another if it is made at high pressure or temperature. DFT can also misrank two forms, as r²SCAN puts rutile above anatase, and hcp Co above bcc."], "caution": "Some of these results are doubtful; see the notes after them.", "structure": {"origin_choice": 2, "cell": {"a": 4.786, "c": 8.218}, "sites": [["K", "2c", 0.25, 0.25, 0.3431], ["Cd", "2a", 0.75, 0.25, 0], ["Sb", "2c", 0.25, 0.25, 0.7877]], "relaxed_in": "r²SCAN+rVV10", "starting_structure": "a calculated one from the Materials Project"}, "values": {"host_band_gap_eV": 0.37, "stable_charges": [0], "transition_levels": []}, "ground_state": {"method": "r²SCAN+rVV10", "program": "our DFT code", "energy_above_hull_meV_per_atom": 6, "magnetic_order": "none"}, "notes_on_the_results": {"notes": ["Charges from +3 to −1 were calculated, in a supercell of 48 atoms whose images lie 12.6 Å apart. There, at one mean-value k-point, away from Γ, VASP relaxed 24 defect structures with PBEsol, and then, with r²SCAN+rVV10, the best at each charge that the defect held. A relaxation stops, often at its first step in the second functional, once it is predicted to gain under 4 meV more in the first or 8 meV in the second, and that gain is counted. One that runs out of steps may have up to 50 meV left. The size correction (after Kumagai and Oba) uses a static permittivity of 9.7 to 19.0 by axis, from our DFT code's perturbation theory with r²SCAN. That functional gives this crystal a direct gap of only 0.08 eV, so the permittivity is a rough one, from a coarse k-mesh that avoids the points of high symmetry.", "The defect is neutral at every Fermi level, with no level found in the gap. No positive state was found to be stable in the gap (though the crossing (+1/0) lies only 0.42 eV inside the valence band). No negative state was found to be stable in the gap.", "Counting from the valence-band top, the study from r²SCAN+rVV10's energies, in the same gap, has no level in the gap.", "At a charge of 0, with five unpaired electrons and 98% of the atoms' spin on one Mn, it has 4 Sb at 2.89 Å and 4 Cd at 3.35 Å, where Cd had 4 Sb at 2.96 Å and 4 Cd at 3.38 Å.", "In r²SCAN+rVV10 the crystal's bands meet or nearly do, so its step to the valence-band top is rough.", "The remaining notes are on the crystal's structure and ground state.", "The crystal lies 6 meV per atom above another structure of this formula, one built by analogy with a form of NaCdSb, in space group Pnma.", "In r²SCAN+rVV10, a gap as narrow as this crystal's is often half the real one, or less."]}, "run_times": {"this_property": ["Our DFT code, r²SCAN single point, 2 runs (6 atoms): 9 s (75 k-points) and 17 s (486 k-points) on 4 vCPUs.", "Our DFT code, r²SCAN single point with band energies, 4 runs (6 atoms, 256 k-points): from 11 s (bands at 4 k-points) to 20 s (bands at 126 k-points) on 4 vCPUs (AMD EPYC), summing to 58 s.", "Our DFT code, HSE06 single point with band energies, 6 runs (6 atoms, 72 k-points): from 50 s (bands at 3 k-points) to 77 s (bands at 6 k-points) on 16 vCPUs (AMD EPYC), summing to 6.1 min.", "Our DFT code, r²SCAN single point with band energies (6 atoms, 108 k-points, bands at 4 k-points): 6 s on 4 vCPUs (AMD EPYC).", "Our DFT code, r²SCAN DFPT permittivity and Born charges with their ground state (6 atoms, 75 k-points): 4.0 min on 4 vCPUs (AMD EPYC).", "Our DFT code, r²SCAN DFPT Γ-point phonons with their ground state (6 atoms, 75 k-points): 8.1 min on 4 vCPUs (AMD EPYC).", "pydefect, finite-size charge corrections, 25 runs: 2 to 3 s each on 4 vCPUs, summing to 51 s.", "Its runs, timed or not, include those on the perfect crystal, and the semilocal search for the defect's structures."]}}